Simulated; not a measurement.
{"material": "amorphous SiO₂/largely crystalline HfO₂ with an oxide layer of 50% Ge and 50% Ra", "family": "dipole layers between amorphous silica and largely crystalline hafnia", "design": {"dopant": "Ra", "codopant": "Ge", "share": 50}, "added_cations_1e14_per_cm2": {"Ge": 3.63, "Ra": 3.63}, "method": "Learned potentials made this structure. NEP89 quenched the two films, and PET-MAD relaxed them, and then, with every mass set to 25 u, melted the middle of the stack at 5000 K, held it at 3200 K for 4.5 ps, cooled it to 1400 K in 9 ps and then to 100 K, and relaxed it. r²SCAN at 500 eV (PAW, Γ point, dipole correction) then relaxed it for up to 12 steps, towards 0.12 eV/Å. Atoms tagged 0 stayed where the potentials put them, and those tagged 2 moved as one body. The undoped stacks' and crystalline oxides' values were calculated beforehand in the DFT code, with the same PAW files. A threshold shift is the vacuum step of a blank, which is the same stack with a layer of HfO₂, less this stack's.", "check_against_measurements": "This method missed its check: for six elements, differences between mean shifts were 0.32 V off, where 0.25 was allowed and predicting no change gives 0.44. That supports a large change's direction, and not its size. The other quantities are unchecked. No measured shift was compared for Ge. No measured shift was compared for Ra.", "limits": "There is no silicon channel, gate metal or fixed charge, and the layer was put at the interface by hand. The potentials have no explicit long-range electrostatics. PET-MAD's energies favour large dipoles more than r²SCAN's do, so it probably exaggerates differences between layers. The slab's free faces can set its gap. The melt's height is fixed by an assumed volume for each oxide, which the added thickness mostly repeats.", "note": "This is one small glass. Its step scatters from glass to glass by 0.6 to 1.2 V, depending on the layer, so only the mean of many is a prediction. A state's shares are as the DFT code divides it among the atoms, and another division would give other shares.", "zero_of_the_shifts": "The blank only adds HfO₂ to HfO₂, which should shift nothing, yet its vacuum step lies 0.26 ± 0.05 V from that of the stack with no layer, for an unknown cause. So the zero of these shifts is unsure by about that much, and those from the blank were mostly more negative than the measured ones.", "threshold_shift_of_all_cells_V": {"mean": -0.895, "standard_error": 0.082, "cells": 118, "mean_from_the_stack_with_no_layer": -0.644}, "r2SCAN": {"vacuum_step_hafnia_less_silica_eV": -1.075, "slab_gap_eV": 3.616, "highest_filled_state_shares": {"O": 0.91, "Si": 0.0, "Hf": 0.05, "Ge": 0.0, "Ra": 0.04}, "lowest_empty_state_shares": {"O": 0.6, "Si": 0.06, "Hf": 0.13, "Ge": 0.14, "Ra": 0.08}, "threshold_shift_V": -0.353, "largest_force_left_eV_per_angstrom": 0.107, "dopants": {"Ge": {"effective_coordination_number": 3.99, "oxygen_bond_angstrom": 1.762, "share_of_its_oxygens_on_Si": 0.27, "share_of_its_oxygens_on_Hf": 0.67}, "Ra": {"effective_coordination_number": 6.43, "oxygen_bond_angstrom": 2.814, "share_of_its_oxygens_on_Si": 0.04, "share_of_its_oxygens_on_Hf": 0.92}}, "Si_O_Si_bridges": 45, "oxygens_on_one_Si": 6, "O_O_bonds": 0}, "structure_from_the_learned_potentials": {"cell_angstrom": [10.5, 10.5, 30.0], "elements": "O Si Si Si O O O Si O O O Si Si O Si O Si Si Si O Si O O Si O O O Si Si O O O O O Si O O Si O O Si O O O O Si O O Si O O O O Si O Si O O O Si Si O O Si O O O O O O O O O O O O O O O Hf O O O Hf O O O Hf O O Hf O Hf O O O O Hf O O O Hf O O Hf O O Hf Hf Hf O O O Hf O Hf O O O O O Hf Hf Hf Hf O O O Hf Hf O O Hf O O O Hf Hf Hf O Hf O O O O Ge Ge O O Ra O Ra O O Ge O O O Ra O Ra Ge O O", "tags": "00111100000110111001000110100110001110100111110011010100111110001101111012212111111212121221211121122221122121122121221212122111122212221121222111111111111111111111", "positions_angstrom": [[3.377, 3.662, 6.04], [4.443, 4.417, 7.023], [7.104, 6.52, 9.169], [5.325, 1.969, 11.111], [8.6, 7.055, 15.108], [1.812, 6.28, 12.101], [4.053, 10.207, 8.488], [3.452, 9.07, 7.485], [10.32, 10.194, 5.853], [0.429, 7.787, 7.136], [9.6, 4.135, 7.351], [4.941, 8.506, 12.569], [5.031, 9.882, 9.79], [0.727, 4.237, 5.396], [4.437, 3.314, 13.408], [4.596, 0.687, 10.596], [0.45, 6.923, 11.476], [1.226, 7.245, 8.485], [0.24, 4.218, 8.47], [3.588, 4.693, 13.508], [5.361, 7.169, 6.968], [0.87, 9.965, 8.308], [9.397, 2.346, 5.362], [9.33, 9.401, 12.593], [0.631, 1.254, 10.236], [4.699, 8.564, 6.581], [10.03, 3.753, 9.838], [9.644, 3.925, 5.764], [10.428, 0.563, 8.983], [10.315, 8.121, 12.384], [9.122, 10.2, 9.384], [4.219, 6.012, 6.901], [7.773, 5.666, 7.995], [6.551, 6.678, 5.976], [0.632, 1.407, 11.847], [6.621, 1.583, 11.979], [0.234, 2.955, 12.185], [0.819, 9.331, 6.808], [4.155, 2.672, 11.976], [2.749, 7.837, 8.323], [1.814, 3.294, 6.242], [8.106, 7.643, 9.754], [2.11, 1.059, 12.385], [4.351, 9.886, 13.256], [6.045, 3.548, 13.595], [3.342, 5.833, 12.312], [6.019, 4.172, 6.631], [0.948, 5.666, 8.581], [7.968, 9.27, 9.978], [6.591, 9.877, 9.374], [9.992, 1.498, 7.73], [9.954, 5.629, 11.571], [1.41, 1.772, 5.832], [4.973, 4.501, 9.889], [2.364, 9.515, 6.357], [7.235, 5.285, 6.486], [4.058, 7.179, 12.834], [5.781, 3.111, 10.109], [0.719, 7.623, 10.021], [9.749, 4.029, 11.417], [7.326, 2.73, 12.894], [4.112, 3.984, 8.548], [5.928, 7.349, 8.496], [10.37, 1.303, 6.148], [6.262, 5.507, 10.096], [10.145, 0.309, 12.494], [1.483, 3.366, 7.84], [8.094, 9.417, 11.565], [4.911, 8.699, 10.935], [8.256, 3.702, 11.982], [3.904, 5.159, 10.936], [8.346, 4.826, 5.369], [6.816, 1.494, 16.63], [3.393, 5.328, 22.82], [10.392, 0.077, 22.817], [8.456, 1.449, 20.895], [6.892, 7.856, 22.63], [8.909, 6.457, 20.895], [3.922, 2.052, 14.385], [3.329, 8.132, 20.555], [5.375, 2.629, 19.791], [1.526, 1.516, 20.931], [8.404, 8.743, 20.465], [10.393, 3.854, 24.206], [3.641, 9.937, 19.706], [8.641, 2.561, 24.577], [6.038, 7.875, 18.761], [1.642, 1.191, 23.1], [5.018, 6.845, 21.035], [5.142, 7.813, 24.586], [3.393, 3.853, 24.203], [2.095, 4.102, 17.536], [5.144, 1.19, 23.1], [4.238, 5.57, 17.725], [2.915, 7.625, 18.678], [1.209, 6.879, 16.223], [3.391, 2.602, 22.616], [8.367, 0.541, 15.348], [9.721, 4.752, 17.053], [1.646, 5.001, 24.637], [3.392, 0.075, 22.814], [8.642, 6.446, 23.117], [1.642, 2.56, 24.571], [2.282, 0.105, 17.501], [2.115, 6.112, 17.743], [8.643, 10.257, 24.634], [10.393, 5.33, 22.824], [1.668, 0.024, 19.481], [10.392, 9.11, 24.212], [0.365, 3.068, 17.407], [8.905, 3.999, 20.98], [5.143, 2.559, 24.572], [10.385, 2.606, 22.619], [9.74, 6.679, 16.649], [5.143, 5.0, 24.635], [10.481, 7.933, 20.435], [10.384, 7.857, 22.631], [8.64, 7.814, 24.592], [10.106, 10.257, 16.115], [6.891, 2.604, 22.617], [1.747, 6.618, 21.0], [8.642, 1.194, 23.102], [7.08, 3.204, 20.529], [5.145, 6.442, 23.113], [6.894, 3.853, 24.205], [1.57, 9.156, 20.99], [0.185, 1.499, 18.714], [8.244, 6.694, 18.042], [9.145, 5.17, 19.298], [3.393, 9.109, 24.209], [6.895, 5.329, 22.822], [1.644, 10.256, 24.631], [10.207, 2.458, 20.535], [5.142, 10.256, 24.632], [1.64, 7.814, 24.584], [8.644, 5.002, 24.638], [6.983, 7.295, 20.424], [6.164, 6.121, 17.595], [6.893, 9.108, 24.211], [8.234, 3.095, 18.721], [1.643, 6.443, 23.114], [6.894, 0.076, 22.817], [3.39, 7.854, 22.629], [0.362, 3.976, 19.396], [0.105, 9.326, 18.984], [1.225, 0.364, 16.129], [7.711, 2.971, 17.016], [6.02, 7.144, 15.9], [1.344, 2.089, 15.934], [8.205, 10.315, 18.674], [7.079, 9.547, 15.946], [4.383, 9.081, 16.916], [0.226, 6.56, 18.753], [6.335, 8.215, 13.332], [3.144, 0.575, 13.657], [6.671, 4.309, 16.721], [8.14, 1.921, 13.982], [9.191, 2.299, 16.345], [4.314, 2.785, 17.042], [8.61, 9.445, 14.029], [3.245, 4.112, 20.373], [7.204, 8.103, 14.88], [6.88, 5.21, 19.663], [2.291, 10.172, 14.879]]}, "structure_after_r2SCAN": {"cell_angstrom": [10.5, 10.5, 30.0], "elements": "O Si Si Si O O O Si O O O Si Si O Si O Si Si Si O Si O O Si O O O Si Si O O O O O Si O O Si O O Si O O O O Si O O Si O O O O Si O Si O O O Si Si O O Si O O O O O O O O O O O O O O O Hf O O O Hf O O O Hf O O Hf O Hf O O O O Hf O O O Hf O O Hf O O Hf Hf Hf O O O Hf O Hf O O O O O Hf Hf Hf Hf O O O Hf Hf O O Hf O O O Hf Hf Hf O Hf O O O O Ge Ge O O Ra O Ra O O Ge O O O Ra O Ra Ge O O", "tags": "00111100000110111001000110100110001110100111110011010100111110001101111012212111111212121221211121122221122121122121221212122111122212221121222111111111111111111111", "positions_angstrom": [[3.377, 3.662, 6.04], [4.443, 4.417, 7.023], [7.112, 6.534, 9.174], [5.362, 2.041, 11.144], [8.502, 7.346, 15.386], [1.846, 6.473, 12.092], [4.053, 10.207, 8.488], [3.452, 9.07, 7.485], [10.32, 10.194, 5.853], [0.429, 7.787, 7.136], [9.6, 4.135, 7.351], [4.936, 8.639, 12.665], [5.05, 9.932, 9.805], [0.727, 4.237, 5.396], [4.418, 3.421, 13.39], [4.665, 0.781, 10.545], [0.442, 7.046, 11.498], [1.226, 7.245, 8.485], [0.24, 4.218, 8.47], [3.538, 4.78, 13.458], [5.361, 7.169, 6.968], [0.87, 9.965, 8.308], [9.397, 2.346, 5.362], [9.278, 9.533, 12.658], [0.67, 1.295, 10.2], [4.699, 8.564, 6.581], [9.996, 3.821, 9.838], [9.644, 3.925, 5.764], [10.428, 0.563, 8.983], [10.28, 8.248, 12.388], [9.134, 10.212, 9.43], [4.219, 6.012, 6.901], [7.773, 5.666, 7.995], [6.551, 6.678, 5.976], [0.636, 1.482, 11.82], [6.646, 1.693, 12.048], [0.262, 3.038, 12.146], [0.819, 9.331, 6.808], [4.157, 2.722, 11.978], [2.749, 7.837, 8.323], [1.814, 3.294, 6.242], [8.11, 7.662, 9.757], [2.066, 1.124, 12.467], [4.226, 9.974, 13.313], [6.019, 3.718, 13.548], [3.354, 5.946, 12.29], [6.019, 4.172, 6.631], [0.948, 5.666, 8.581], [7.968, 9.287, 10.02], [6.605, 9.876, 9.361], [9.992, 1.498, 7.73], [10.002, 5.709, 11.595], [1.41, 1.772, 5.832], [4.962, 4.546, 9.896], [2.364, 9.515, 6.357], [7.235, 5.285, 6.486], [4.153, 7.232, 12.822], [5.8, 3.181, 10.133], [0.694, 7.665, 9.999], [9.761, 4.118, 11.423], [7.33, 2.882, 12.942], [4.112, 3.984, 8.548], [5.928, 7.349, 8.496], [10.37, 1.303, 6.148], [6.257, 5.547, 10.108], [10.073, 0.431, 12.398], [1.483, 3.366, 7.84], [8.042, 9.437, 11.611], [4.952, 8.822, 11.019], [8.271, 3.814, 11.997], [3.879, 5.236, 10.906], [8.346, 4.826, 5.369], [6.715, 1.759, 16.804], [3.22, 5.6, 23.141], [10.219, 0.349, 23.138], [8.278, 1.704, 21.197], [6.718, 8.128, 22.951], [8.771, 6.714, 21.209], [3.91, 2.218, 14.419], [3.164, 8.371, 20.872], [5.184, 2.943, 20.113], [1.35, 1.767, 21.256], [8.27, 8.999, 20.739], [10.22, 4.126, 24.527], [3.516, 10.202, 20.104], [8.468, 2.833, 24.898], [5.926, 8.13, 19.057], [1.469, 1.463, 23.421], [4.869, 7.125, 21.354], [4.968, 8.085, 24.907], [3.22, 4.125, 24.524], [1.955, 4.408, 17.972], [4.971, 1.462, 23.421], [4.117, 5.895, 17.894], [2.786, 7.947, 18.969], [1.084, 7.079, 16.476], [3.218, 2.874, 22.938], [8.351, 0.806, 15.492], [9.576, 4.99, 17.353], [1.473, 5.273, 24.958], [3.219, 0.347, 23.135], [8.469, 6.718, 23.438], [1.468, 2.832, 24.892], [2.178, 0.406, 17.811], [2.031, 6.431, 18.018], [8.47, 10.529, 24.955], [10.22, 5.602, 23.146], [1.54, 0.278, 19.798], [10.218, 9.382, 24.534], [0.246, 3.343, 17.729], [8.717, 4.253, 21.279], [4.969, 2.831, 24.893], [10.212, 2.878, 22.94], [9.63, 6.911, 16.938], [4.97, 5.272, 24.957], [10.307, 8.21, 20.726], [10.21, 8.129, 22.952], [8.467, 8.086, 24.913], [10.102, 10.596, 16.268], [6.718, 2.876, 22.938], [1.581, 6.88, 21.308], [8.469, 1.466, 23.424], [6.914, 3.434, 20.809], [4.972, 6.714, 23.435], [6.721, 4.125, 24.526], [1.399, 9.416, 21.303], [0.054, 1.762, 19.016], [8.123, 6.969, 18.302], [8.981, 5.44, 19.596], [3.219, 9.381, 24.53], [6.721, 5.601, 23.143], [1.47, 10.528, 24.952], [10.021, 2.702, 20.846], [4.968, 10.528, 24.953], [1.467, 8.086, 24.905], [8.471, 5.274, 24.959], [6.842, 7.557, 20.72], [6.042, 6.42, 17.835], [6.72, 9.38, 24.533], [8.052, 3.314, 18.989], [1.47, 6.715, 23.435], [6.72, 0.348, 23.138], [3.217, 8.126, 22.95], [0.157, 4.219, 19.714], [-0.003, 9.575, 19.261], [1.222, 0.709, 16.382], [7.596, 3.221, 17.254], [5.888, 7.481, 16.16], [1.341, 2.443, 16.267], [8.153, 10.597, 18.867], [7.054, 9.841, 16.073], [4.446, 9.601, 17.427], [0.092, 6.828, 19.021], [6.298, 8.424, 13.517], [3.105, 0.718, 13.778], [6.593, 4.607, 16.984], [8.137, 2.167, 14.097], [9.098, 2.569, 16.587], [4.131, 3.212, 17.116], [8.631, 9.714, 14.113], [2.988, 4.354, 20.7], [7.084, 8.342, 15.114], [6.774, 5.506, 19.933], [2.312, 10.503, 15.15]]}, "run_times": ["melt and quench of 2 cells with the learned potential PET-MAD, 64 runs (164 atoms): 2,034 to 4,594 s each on 4 vCPUs (AMD EPYC, Intel Xeon).", "r²SCAN relaxation, 128 runs (164 atoms): 271 to 3,019 s each on 16 vCPUs (AMD EPYC, Intel Xeon).", "HSE06 single point, 4 runs (164 atoms): 438 to 837 s each on 16 vCPUs (AMD EPYC, Intel Xeon)."]}